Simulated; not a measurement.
{"case": "Zn in place of Ge or Si at the interface of Si₀.₅Ge₀.₅ on Si(110)", "method": "The results below are calculated by density functional theory, and not measured. Each follows the name of its functional. The learned potential PET-MAD relaxed 231 starting structures. From its lowest and displacements of the best, r²SCAN in our DFT code (PAW, 500 eV, Gaussian smearing of 0.1 eV) relaxed 26 to 0.02 eV/Å on a shifted 3×3 k-mesh, and gave the listed sites' values on 7×7. The cell keeps the clean superlattice's size. HSE06, also in our DFT code, ran on the whole cell at r²SCAN's structures. Its value is its difference from r²SCAN on 2×2, added to r²SCAN's. Taking that on 2×2 with another shift instead moves the energies and shifts that are given by up to 0.02 eV. For 4 of HSE06's sites our DFT code warned that a state with a gap or unpaired electrons might lie lower, which wasn't pursued. Band edges are the bulk crystal's in the same functional, placed in the cell by the potential at its atoms. For the lower density, only each region's lowest site, and any undistorted rival of a distorted one, were relaxed again by r²SCAN in a wider cell, with spin where they had it and values on 3×4. The meshes leave a change of under about 0.03 eV between the densities unresolved. A site has spin only where a moment is given. Nothing has spin–orbit coupling.", "check_against_measurements": "Eight partition energies, of B, P and As between Si or Ge and SiGe and of Be and Zn at junctions on GaAs and InP, were compared with values worked out from measured concentrations, after scaling to the measured alloy where that differed. r²SCAN had the preferred side right in all eight and missed them by 0.05 eV (root mean square), and HSE06 by 0.07 eV, against 0.12 eV for guessing no preference. Arsenic was tested only against Ge, and the values on Si are means over two ordered alloys, of which that with 25% Ge gave P no preference. No measurement tested the segregation energies to the interface itself, the shifts, the offsets, any interstitial, any other dopant or host, or any other sort of junction.", "numerical_checks": "In 13 cases at such junctions, r²SCAN single points in VASP came within 0.02 eV of our DFT code's for one segregation energy each and any shift, and a finer k-mesh moved those by up to 0.02 eV. A longer search found no lower site for that energy. In eight more, with Li, Na, Cu, Br, Tl, Pb, Sc and Cd, r²SCAN in VASP came within 0.03 eV.", "limits": "This is one ordered interface at 0 K, with one dopant atom in each cell. It has no steps, dislocations, vacancies, clusters or second phases, which can dominate a real sample, and nothing tests whether so much of the dopant would dissolve.", "interface": "Calculated figures here are r²SCAN's, unless another method is named. The cell is a coherent (110) superlattice of 27 Å of Si and 28 Å of Si₀.₅Ge₀.₅, in the diamond structure, at r²SCAN's lattice constant of Si (a = 5.444 Å). The Si₀.₅Ge₀.₅ is compressed by 1.9% in the plane. The Si₀.₅Ge₀.₅ is an ordered stand-in for the random alloy, in which every atom has two Ge and two Si neighbours. The atoms and the period were relaxed in r²SCAN from the ideal lattice's sites. No intermixed or stepped interface was tried, and there are no dislocations.", "definitions": "The segregation energy is that of the cell with Zn on the lowest site found at the interface, less that with it on the lowest found in one side's interior, both in place of Ge or Si. It is negative where the dopant prefers the interface, which reaches from about 5.0 Å under the boundary to 3.9 Å over it. The boundary is the height at which Si, below, meets Si₀.₅Ge₀.₅. The energies in sites count from that lowest site at the interface. Every cell is neutral and has one dopant, so in an interior too the dopants form a sheet. Its carriers can pass to the other side, 1 to 2 nm away, so that reference isn't a bulk crystal's at a set Fermi level. The shift is the rise that the dopant gives to the bands of Si₀.₅Ge₀.₅ against those of Si, from the electrostatic potential at each side's deep atoms, followed along its slope to the boundary. Only one of the cell's two interfaces is doped. An offset is the edge of Si₀.₅Ge₀.₅ less that of Si. Zn was also tried as an interstitial, with DFT only where the potential put that near the lowest. Sites that replace different atoms are compared at the chemical potentials that the crystals Si and SiGe set.", "warnings": ["The alloy is one ordered arrangement. In r²SCAN two such alloys on Si departed from a steady trend with Ge by about 0.1 eV in the conduction offset and 0.06 eV in donors' energies, so smaller values needn't have a random alloy's sign."], "dopant_density_in_1e14_per_cm2": 1.19, "segregation_energy_eV": {"from the interior of Si": {"r2SCAN": -0.43, "HSE06": -0.53}, "from the interior of Si₀.₅Ge₀.₅": {"r2SCAN": 0.04, "HSE06": 0.05}}, "band_offset_shift_eV": {"r2SCAN": null, "HSE06": null}, "lowest_site_at_the_interface": {"relaxed_in": "r2SCAN", "place": "the second atomic layer of Si₀.₅Ge₀.₅", "sort": "in place of Si", "height_over_the_boundary_A": 2.9, "neighbours": "2 Si at 2.32 to 2.37 Å and 2 Ge at 2.38 to 2.42 Å", "replaces_atom": 121}, "partition_energy_eV": {"inside Si₀.₅Ge₀.₅ less inside Si": {"r2SCAN": -0.48, "HSE06": -0.57}}, "band_offsets_eV": {"r2SCAN": {"clean": {"valence": 0.4, "conduction": -0.02}}, "HSE06": {"clean": {"valence": 0.43, "conduction": -0.05}}}, "at_a_lower_density_in_r2SCAN": {"dopant_density_in_1e14_per_cm2": 0.6, "segregation_energy_eV": {"from the interior of Si": -0.47, "from the interior of Si₀.₅Ge₀.₅": 0.03}, "band_offset_shift_eV": null, "neighbours_at_the_interface": "2 Si at 2.32 to 2.35 Å and 2 Ge at 2.37 to 2.40 Å"}, "sites": [{"relaxed_in": "r2SCAN", "place": "the interior of Si", "sort": "in place of Si", "height_over_the_boundary_A": -14.4, "neighbours": "4 Si at 2.36 to 2.40 Å", "replaces_atom": 49, "counts_as_the_interface": false, "energy_eV": {"r2SCAN": 0.43, "HSE06": 0.53}}, {"relaxed_in": "r2SCAN", "place": "the fifth atomic layer of Si", "sort": "in place of Si", "height_over_the_boundary_A": -8.7, "neighbours": "4 Si at 2.36 to 2.40 Å", "replaces_atom": 73, "counts_as_the_interface": false, "energy_eV": {"r2SCAN": 0.43}}, {"relaxed_in": "r2SCAN", "place": "the third atomic layer of Si", "sort": "in place of Si", "height_over_the_boundary_A": -4.8, "neighbours": "4 Si at 2.36 to 2.39 Å", "replaces_atom": 93, "counts_as_the_interface": true, "energy_eV": {"r2SCAN": 0.4}, "band_offset_shift_eV": {"r2SCAN": null}}, {"relaxed_in": "r2SCAN", "place": "the first atomic layer of Si", "sort": "in place of Si", "height_over_the_boundary_A": -1.0, "neighbours": "3 Si at 2.35 to 2.38 Å and 1 Ge at 2.40 Å", "replaces_atom": 105, "counts_as_the_interface": true, "energy_eV": {"r2SCAN": 0.23}, "band_offset_shift_eV": {"r2SCAN": null}}, {"relaxed_in": "r2SCAN", "place": "the first atomic layer of Si₀.₅Ge₀.₅", "sort": "in place of Ge", "height_over_the_boundary_A": 0.9, "neighbours": "2 Si at 2.33 to 2.38 Å and 2 Ge at 2.38 to 2.43 Å", "replaces_atom": 117, "counts_as_the_interface": true, "energy_eV": {"r2SCAN": 0.11}, "band_offset_shift_eV": {"r2SCAN": null}}, {"relaxed_in": "r2SCAN", "place": "the first atomic layer of Si₀.₅Ge₀.₅", "sort": "in place of Si", "height_over_the_boundary_A": 1.0, "neighbours": "3 Si at 2.33 to 2.38 Å and 1 Ge at 2.44 Å", "replaces_atom": 113, "counts_as_the_interface": true, "energy_eV": {"r2SCAN": 0.13}, "band_offset_shift_eV": {"r2SCAN": null}}, {"relaxed_in": "r2SCAN", "place": "the second atomic layer of Si₀.₅Ge₀.₅", "sort": "in place of Si", "height_over_the_boundary_A": 2.9, "neighbours": "2 Si at 2.32 to 2.37 Å and 2 Ge at 2.38 to 2.42 Å", "replaces_atom": 121, "counts_as_the_interface": true, "energy_eV": {"r2SCAN": 0.0, "HSE06": 0.0}, "band_offset_shift_eV": {"r2SCAN": null, "HSE06": null}}, {"relaxed_in": "r2SCAN", "place": "the second atomic layer of Si₀.₅Ge₀.₅", "sort": "in place of Ge", "height_over_the_boundary_A": 3.0, "neighbours": "2 Si at 2.33 to 2.37 Å and 2 Ge at 2.38 to 2.42 Å", "replaces_atom": 125, "counts_as_the_interface": true, "energy_eV": {"r2SCAN": 0.04, "HSE06": 0.06}, "band_offset_shift_eV": {"r2SCAN": null, "HSE06": null}}, {"relaxed_in": "r2SCAN", "place": "the interior of Si₀.₅Ge₀.₅", "sort": "in place of Ge", "height_over_the_boundary_A": 12.8, "neighbours": "2 Si at 2.33 to 2.36 Å and 2 Ge at 2.39 to 2.42 Å", "replaces_atom": 163, "counts_as_the_interface": false, "energy_eV": {"r2SCAN": -0.02}}, {"relaxed_in": "r2SCAN", "place": "the interior of Si₀.₅Ge₀.₅", "sort": "in place of Si", "height_over_the_boundary_A": 12.9, "neighbours": "2 Si at 2.32 to 2.36 Å and 2 Ge at 2.38 to 2.42 Å", "replaces_atom": 161, "counts_as_the_interface": false, "energy_eV": {"r2SCAN": -0.04, "HSE06": -0.05}}], "change_in_an_electrons_potential_energy": {"about": "In r²SCAN, with the dopant on that lowest site: the median over the other atoms in slices of 4 Å, against the deep atoms of Si.", "height_over_the_boundary_A": [-25, -21, -17, -13, -10, -6, -2, 2, 6, 10, 14, 18, 22, 26], "eV": [-0.07, -0.05, -0.03, 0.0, 0.03, 0.06, 0.1, 0.1, 0.06, -0.04, -0.09, -0.11, -0.11, -0.09]}, "why_null": ["For r²SCAN's shift, HSE06's shift, the lower density's shift and a shift in sites: the doped cell has a partly filled band or bent bands, so that the shift depends on where it's read."], "structures": {"about": "Cartesian positions in Å, both relaxed in r²SCAN. The doped one has the lowest site at the interface, and began from PET-MAD's relaxed structure. Atoms count from 1.", "cell": [[9.4299, 0.0, 0.0], [3.1433, 8.8906, 0.0], [0.0, 0.0, 54.6687]], "boundary_z": 26.69, "clean": ["Si -0.005 0.027 0.717", "Si 6.281 4.472 0.716", "Si 7.075 6.684 0.699", "Si 0.789 2.239 0.699", "Si 7.074 -0.026 0.715", "Si 3.931 4.419 0.716", "Si 3.139 2.206 0.699", "Si 9.425 6.651 0.699", "Si 3.927 7.781 2.624", "Si 7.071 3.336 2.623", "Si 6.283 7.784 2.625", "Si 9.427 3.339 2.625", "Si 6.286 1.110 2.623", "Si 3.143 5.555 2.623", "Si 3.930 1.107 2.626", "Si 10.217 5.553 2.626", "Si 3.141 2.226 4.546", "Si 9.428 6.671 4.546", "Si 7.071 6.665 4.545", "Si 0.784 2.220 4.545", "Si 7.072 0.003 4.551", "Si 3.928 4.448 4.551", "Si -0.001 -0.003 4.551", "Si 6.285 4.442 4.551", "Si 3.927 1.112 6.471", "Si 10.214 5.557 6.471", "Si 6.286 7.778 6.470", "Si 9.429 3.333 6.471", "Si 3.928 7.778 6.476", "Si 7.072 3.333 6.476", "Si 6.284 1.112 6.475", "Si 3.141 5.557 6.475", "Si -0.002 0.000 8.399", "Si 6.285 4.446 8.399", "Si 7.071 6.668 8.397", "Si 0.784 2.223 8.398", "Si 7.070 -0.001 8.399", "Si 3.927 4.445 8.399", "Si 3.141 2.222 8.397", "Si 9.428 6.667 8.398", "Si 3.927 7.779 10.324", "Si 7.070 3.335 10.324", "Si 6.284 7.779 10.323", "Si 9.428 3.334 10.323", "Si 6.285 1.111 10.324", "Si 3.142 5.556 10.324", "Si 3.927 1.111 10.323", "Si 10.214 5.556 10.323", "Si 3.141 2.222 12.249", "Si 9.427 6.668 12.248", "Si 7.070 6.668 12.249", "Si 0.783 2.223 12.249", "Si 7.070 0.000 12.249", "Si 3.926 4.445 12.250", "Si -0.002 0.000 12.249", "Si 6.284 4.445 12.250", "Si 3.927 1.112 14.175", "Si 10.213 5.557 14.175", "Si 6.284 7.780 14.175", "Si 9.428 3.334 14.175", "Si 3.927 7.779 14.174", "Si 7.070 3.334 14.174", "Si 6.285 1.111 14.174", "Si 3.141 5.557 14.175", "Si -0.002 0.000 16.099", "Si 6.284 4.445 16.099", "Si 7.070 6.668 16.100", "Si 0.784 2.223 16.100", "Si 7.071 0.000 16.099", "Si 3.927 4.446 16.100", "Si 3.141 2.223 16.100", "Si 9.428 6.668 16.100", "Si 3.928 7.780 18.024", "Si 7.071 3.335 18.024", "Si 6.285 7.779 18.025", "Si 9.429 3.334 18.026", "Si 6.284 1.112 18.024", "Si 3.141 5.557 18.025", "Si 3.927 1.112 18.025", "Si 10.214 5.557 18.026", "Si 3.142 2.222 19.952", "Si 9.428 6.667 19.952", "Si 7.070 6.670 19.952", "Si 0.784 2.225 19.953", "Si 7.071 -0.001 19.948", "Si 3.928 4.444 19.948", "Si -0.002 0.002 19.948", "Si 6.285 4.447 19.947", "Si 3.931 1.111 21.878", "Si 10.218 5.557 21.878", "Si 6.282 7.781 21.878", "Si 9.425 3.336 21.878", "Si 3.924 7.781 21.872", "Si 7.068 3.335 21.872", "Si 6.287 1.111 21.872", "Si 3.145 5.556 21.871", "Si -0.001 0.000 23.800", "Si 6.286 4.444 23.800", "Si 7.075 6.664 23.797", "Si 0.789 2.219 23.797", "Si 7.069 0.002 23.800", "Si 3.926 4.448 23.799", "Si 3.139 2.228 23.797", "Si 9.426 6.672 23.798", "Si 3.951 7.768 25.707", "Si 7.095 3.322 25.707", "Si 6.302 7.777 25.722", "Si 9.446 3.332 25.723", "Si 6.261 1.124 25.707", "Si 3.118 5.570 25.707", "Si 3.910 1.114 25.724", "Si 10.197 5.559 25.725", "Si 3.135 2.179 27.680", "Si 9.421 6.624 27.680", "Si 7.078 6.714 27.679", "Si 0.792 2.268 27.680", "Ge 7.046 -0.019 27.652", "Ge 3.903 4.426 27.652", "Ge 0.027 0.020 27.653", "Ge 6.314 4.465 27.653", "Si 3.910 1.106 29.634", "Si 10.197 5.550 29.634", "Si 6.304 7.786 29.634", "Si 9.448 3.340 29.634", "Ge 3.934 7.807 29.676", "Ge 7.077 3.361 29.676", "Ge 6.281 1.085 29.675", "Ge 3.138 5.530 29.675", "Si -0.010 -0.020 31.660", "Si 6.276 4.426 31.659", "Ge 7.048 6.665 31.608", "Ge 0.762 2.220 31.610", "Si 7.082 0.020 31.659", "Si 3.939 4.466 31.659", "Ge 3.168 2.227 31.609", "Ge 9.454 6.671 31.609", "Si 3.911 7.775 33.597", "Si 7.055 3.330 33.596", "Ge 6.280 7.756 33.635", "Ge 9.424 3.311 33.637", "Si 6.305 1.117 33.596", "Si 3.161 5.562 33.596", "Ge 3.936 1.135 33.636", "Ge 10.222 5.581 33.636", "Si 3.133 2.206 35.616", "Si 9.420 6.652 35.617", "Si 7.083 6.686 35.616", "Si 0.796 2.240 35.617", "Ge 7.048 0.000 35.573", "Ge 3.906 4.445 35.572", "Ge 0.024 0.000 35.573", "Ge 6.311 4.446 35.573", "Si 3.911 1.108 37.553", "Si 10.198 5.553 37.553", "Si 6.305 7.785 37.554", "Si 9.449 3.340 37.554", "Ge 3.936 7.802 37.600", "Ge 7.080 3.358 37.599", "Ge 6.280 1.089 37.600", "Ge 3.137 5.533 37.599", "Si -0.010 -0.015 39.578", "Si 6.277 4.431 39.577", "Ge 7.048 6.670 39.532", "Ge 0.762 2.225 39.533", "Si 7.083 0.016 39.578", "Si 3.940 4.462 39.578", "Ge 3.167 2.223 39.532", "Ge 9.453 6.668 39.531", "Si 3.911 7.776 41.514", "Si 7.054 3.331 41.514", "Ge 6.280 7.758 41.561", "Ge 9.423 3.313 41.561", "Si 6.305 1.116 41.515", "Si 3.162 5.562 41.514", "Ge 3.937 1.135 41.560", "Ge 10.223 5.581 41.559", "Si 3.133 2.208 43.538", "Si 9.419 6.652 43.538", "Si 7.083 6.684 43.539", "Si 0.796 2.239 43.538", "Ge 7.048 0.001 43.494", "Ge 3.905 4.447 43.493", "Ge 0.024 0.000 43.492", "Ge 6.310 4.445 43.492", "Si 3.909 1.107 45.475", "Si 10.197 5.552 45.475", "Si 6.306 7.783 45.476", "Si 9.450 3.338 45.477", "Ge 3.938 7.803 45.519", "Ge 7.081 3.358 45.519", "Ge 6.278 1.091 45.519", "Ge 3.135 5.535 45.519", "Si -0.011 -0.015 47.496", "Si 6.276 4.430 47.496", "Ge 7.049 6.669 47.456", "Ge 0.761 2.224 47.457", "Si 7.082 0.015 47.495", "Si 3.939 4.460 47.495", "Ge 3.167 2.221 47.456", "Ge 9.455 6.666 47.455", "Si 3.907 7.776 49.432", "Si 7.051 3.331 49.432", "Ge 6.276 7.758 49.482", "Ge 9.419 3.314 49.483", "Si 6.309 1.114 49.433", "Si 3.166 5.559 49.433", "Ge 3.941 1.134 49.483", "Ge 10.228 5.580 49.483", "Si 3.131 2.207 51.458", "Si 9.417 6.652 51.458", "Si 7.083 6.683 51.457", "Si 0.797 2.238 51.458", "Ge 7.046 0.003 51.416", "Ge 3.902 4.449 51.417", "Ge 0.027 -0.004 51.415", "Ge 6.313 4.441 51.415", "Si 3.885 1.119 53.412", "Si 10.172 5.564 53.412", "Si 6.331 7.771 53.412", "Si 9.474 3.326 53.412", "Ge 3.956 7.799 53.439", "Ge 7.099 3.354 53.439", "Ge 6.260 1.093 53.438", "Ge 3.116 5.539 53.439"], "doped": ["Si -0.007 0.020 0.697", "Si 6.280 4.465 0.697", "Si 7.074 6.678 0.680", "Si 0.787 2.233 0.680", "Si 7.074 -0.033 0.697", "Si 3.930 4.413 0.697", "Si 3.137 2.200 0.680", "Si 9.423 6.645 0.680", "Si 3.924 7.775 2.603", "Si 7.067 3.329 2.603", "Si 6.279 7.778 2.604", "Si 9.422 3.332 2.604", "Si 6.282 1.104 2.602", "Si 3.139 5.549 2.602", "Si 3.927 1.101 2.605", "Si 10.213 5.546 2.605", "Si 3.136 2.220 4.522", "Si 9.423 6.665 4.523", "Si 7.065 6.658 4.523", "Si 0.779 2.213 4.523", "Si 7.066 -0.004 4.529", "Si 3.922 4.442 4.529", "Si -0.008 -0.009 4.528", "Si 6.279 4.437 4.528", "Si 3.920 1.106 6.446", "Si 10.206 5.551 6.447", "Si 6.278 7.773 6.446", "Si 9.421 3.328 6.446", "Si 3.921 7.773 6.451", "Si 7.064 3.327 6.451", "Si 6.277 1.106 6.451", "Si 3.133 5.551 6.451", "Si -0.011 -0.005 8.373", "Si 6.275 4.440 8.372", "Si 7.062 6.662 8.371", "Si 0.775 2.217 8.371", "Si 7.062 -0.007 8.373", "Si 3.918 4.438 8.373", "Si 3.132 2.216 8.370", "Si 9.419 6.662 8.371", "Si 3.917 7.773 10.296", "Si 7.060 3.328 10.296", "Si 6.274 7.774 10.294", "Si 9.417 3.329 10.294", "Si 6.274 1.106 10.295", "Si 3.130 5.551 10.295", "Si 3.916 1.105 10.293", "Si 10.203 5.551 10.295", "Si 3.128 2.218 12.216", "Si 9.415 6.663 12.219", "Si 7.058 6.662 12.219", "Si 0.771 2.217 12.218", "Si 7.058 -0.006 12.219", "Si 3.914 4.440 12.219", "Si -0.015 -0.005 12.219", "Si 6.272 4.440 12.218", "Si 3.912 1.105 14.138", "Si 10.198 5.551 14.143", "Si 6.269 7.774 14.142", "Si 9.412 3.329 14.141", "Si 3.912 7.774 14.142", "Si 7.055 3.328 14.142", "Si 6.269 1.106 14.142", "Si 3.126 5.552 14.141", "Si -0.021 -0.006 16.065", "Si 6.265 4.439 16.065", "Si 7.052 6.661 16.066", "Si 0.765 2.217 16.065", "Si 7.052 -0.007 16.066", "Si 3.908 4.439 16.065", "Si 3.122 2.217 16.059", "Si 9.409 6.662 16.067", "Si 3.905 7.773 17.989", "Si 7.047 3.327 17.988", "Si 6.262 7.773 17.989", "Si 9.404 3.328 17.989", "Si 6.261 1.105 17.988", "Si 3.117 5.552 17.988", "Si 3.904 1.104 17.980", "Si 10.190 5.550 17.992", "Si 3.114 2.216 19.899", "Si 9.400 6.662 19.917", "Si 7.042 6.661 19.916", "Si 0.756 2.217 19.913", "Si 7.045 -0.008 19.913", "Si 3.899 4.438 19.910", "Si -0.029 -0.005 19.911", "Si 6.256 4.439 19.910", "Si 3.899 1.102 21.815", "Si 10.183 5.549 21.842", "Si 6.251 7.773 21.840", "Si 9.392 3.329 21.837", "Si 3.894 7.773 21.836", "Si 7.035 3.327 21.834", "Si 6.256 1.102 21.836", "Si 3.110 5.551 21.834", "Si -0.035 -0.004 23.762", "Si 6.244 4.437 23.758", "Si 7.038 6.655 23.763", "Si 0.755 2.214 23.755", "Si 7.035 -0.009 23.767", "Si 3.887 4.438 23.758", "Si 3.105 2.215 23.724", "Si 9.390 6.663 23.765", "Si 3.918 7.764 25.668", "Si 7.050 3.304 25.657", "Si 6.271 7.771 25.693", "Si 9.393 3.327 25.675", "Si 6.219 1.107 25.677", "Si 3.090 5.568 25.668", "Si 3.863 1.118 25.649", "Si 10.169 5.548 25.690", "Si 3.102 2.145 27.601", "Si 9.396 6.612 27.650", "Si 7.047 6.683 27.647", "Si 0.765 2.272 27.617", "Ge 7.004 -0.019 27.643", "Ge 3.865 4.403 27.609", "Ge 0.008 0.014 27.630", "Ge 6.282 4.423 27.624", "Zn 3.837 1.125 29.556", "Si 10.179 5.547 29.609", "Si 6.314 7.742 29.600", "Si 9.464 3.316 29.607", "Ge 3.939 7.794 29.647", "Ge 7.065 3.336 29.658", "Ge 6.256 1.055 29.693", "Ge 3.129 5.491 29.652", "Si 0.019 -0.029 31.645", "Si 6.276 4.405 31.650", "Ge 7.046 6.659 31.582", "Ge 0.803 2.212 31.589", "Si 7.100 0.017 31.650", "Si 3.933 4.460 31.661", "Ge 3.236 2.191 31.598", "Ge 9.457 6.665 31.594", "Si 3.930 7.777 33.594", "Si 7.063 3.315 33.587", "Ge 6.298 7.759 33.620", "Ge 9.436 3.300 33.621", "Si 6.313 1.102 33.596", "Si 3.174 5.570 33.594", "Ge 3.939 1.153 33.652", "Ge 10.234 5.570 33.619", "Si 3.148 2.199 35.640", "Si 9.432 6.642 35.604", "Si 7.096 6.683 35.602", "Si 0.811 2.239 35.608", "Ge 7.064 -0.010 35.570", "Ge 3.916 4.439 35.564", "Ge 0.038 0.001 35.569", "Ge 6.324 4.443 35.564", "Si 3.922 1.101 37.568", "Si 10.210 5.546 37.543", "Si 6.320 7.777 37.546", "Si 9.459 3.334 37.547", "Ge 3.952 7.797 37.592", "Ge 7.091 3.351 37.590", "Ge 6.291 1.082 37.593", "Ge 3.149 5.530 37.592", "Si 0.002 -0.023 39.570", "Si 6.288 4.422 39.569", "Ge 7.061 6.660 39.523", "Ge 0.773 2.217 39.525", "Si 7.096 0.011 39.570", "Si 3.951 4.457 39.571", "Ge 3.178 2.218 39.540", "Ge 9.466 6.663 39.523", "Si 3.921 7.769 41.507", "Si 7.063 3.323 41.506", "Ge 6.290 7.750 41.550", "Ge 9.431 3.306 41.550", "Si 6.316 1.109 41.508", "Si 3.172 5.556 41.507", "Ge 3.948 1.127 41.560", "Ge 10.234 5.573 41.549", "Si 3.140 2.200 43.534", "Si 9.428 6.645 43.527", "Si 7.091 6.677 43.528", "Si 0.804 2.233 43.528", "Ge 7.058 -0.008 43.484", "Ge 3.913 4.438 43.484", "Ge 0.033 -0.006 43.484", "Ge 6.318 4.439 43.483", "Si 3.916 1.100 45.469", "Si 10.202 5.546 45.465", "Si 6.313 7.776 45.465", "Si 9.456 3.331 45.465", "Ge 3.945 7.794 45.508", "Ge 7.088 3.349 45.507", "Ge 6.284 1.082 45.507", "Ge 3.140 5.528 45.507", "Si -0.006 -0.023 47.483", "Si 6.280 4.422 47.482", "Ge 7.053 6.661 47.444", "Ge 0.766 2.216 47.444", "Si 7.087 0.009 47.483", "Si 3.944 4.454 47.483", "Ge 3.172 2.215 47.446", "Ge 9.459 6.660 47.444", "Si 3.909 7.769 49.419", "Si 7.052 3.324 49.419", "Ge 6.277 7.751 49.468", "Ge 9.421 3.306 49.468", "Si 6.312 1.107 49.419", "Si 3.169 5.553 49.419", "Ge 3.944 1.125 49.470", "Ge 10.231 5.571 49.468", "Si 3.132 2.200 51.442", "Si 9.419 6.645 51.441", "Si 7.085 6.677 51.442", "Si 0.799 2.232 51.442", "Ge 7.047 -0.004 51.401", "Ge 3.903 4.441 51.401", "Ge 0.028 -0.010 51.401", "Ge 6.315 4.436 51.401", "Si 3.884 1.112 53.395", "Si 10.171 5.558 53.395", "Si 6.330 7.765 53.395", "Si 9.473 3.320 53.395", "Ge 3.956 7.791 53.422", "Ge 7.099 3.346 53.422", "Ge 6.259 1.086 53.421", "Ge 3.115 5.532 53.421"]}, "run_times": ["r²SCAN relaxation in our DFT code, 27 runs (224 to 225 atoms): 163 to 757 s each on 16 vCPUs (AMD EPYC, Intel Xeon).", "search of the dopant's sites with the learned potential PET-MAD (224 atoms): 751 s on 16 vCPUs (AMD EPYC).", "r²SCAN single point in our DFT code, 12 runs (2 to 224 atoms): 4 to 90 s each on 16 vCPUs (AMD EPYC).", "r²SCAN single point in our DFT code, 25 runs (224 to 448 atoms): 231 to 583 s each on 32 vCPUs (AMD EPYC).", "HSE06 single point in our DFT code, 10 runs (224 atoms): 122 to 205 s each on 32 vCPUs (AMD EPYC).", "HSE06 single point in our DFT code, 2 runs (2 to 8 atoms): 7 to 15 s each on 16 vCPUs (AMD EPYC).", "r²SCAN relaxation in our DFT code, 4 runs (448 atoms): 225 to 439 s each on 32 vCPUs (AMD EPYC, Intel Xeon).", "r²SCAN band edges of a bulk crystal in our DFT code, 4 runs (2 to 8 atoms): 4 to 18 s each on 16 vCPUs (AMD EPYC).", "HSE06 band edges of a bulk crystal in our DFT code, 2 runs (2 to 8 atoms): 6 to 24 s each on 16 vCPUs (AMD EPYC)."]}